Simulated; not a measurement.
{"series": "Loss of X from BBrX2 as a radical, in the gas", "what_changes": "the ligand X", "about": "These values are gathered from the members' own records, and the series may have further members that aren't given here. A pair of members is compared in the methods that have both. The methods disagree on it if two put it in opposite orders, each by more than any stated margin, and it's otherwise too close to tell if one is within that margin. Signs are counted likewise. A percentage is null where the mean size is within the margin. Agreement between methods doesn't show that they're right.", "quantities": [{"quantity": "the reaction's enthalpy at 298 K, in kJ/mol", "methods_and_checks": ["Single points, in Gaussian bases, on PBE0-D3(BJ) structures, with shared vibrational and spin–orbit terms. CCSD(T) is in a triple-zeta basis, with MP2's correction to quadruple zeta. A member may never have been made. The check that follows covers only the members that are marked as within it. On 36 measured main-group bond enthalpies (nearly all to H, halogens or alkyls, and none of them to Ga or In), ωB97M-V is off by a mean of 10 kJ/mol (3.1%), and passes the marks that were set beforehand."], "members": [{"member": "BH2Br (X = H)", "ωB97M-V": 441.1, "PBE0-D3(BJ)": 418.6, "r²SCAN-D4": 414.0, "ωB97M(2)": 437.8, "CCSD(T)": 435.0}, {"member": "BMe2Br (X = Me)", "ωB97M-V": 446.7, "PBE0-D3(BJ)": 427.3, "r²SCAN-D4": 404.9, "ωB97M(2)": 443.7, "CCSD(T)": 433.4}, {"member": "BCl2Br (X = Cl)", "ωB97M-V": 501.1, "PBE0-D3(BJ)": 486.0, "r²SCAN-D4": 478.4, "ωB97M(2)": 495.3, "CCSD(T)": 485.2}], "agreement": {"margin": 4.0, "all methods": {"on_each_member's_sign": {"agree": 3, "disagree": 0}, "on_each_pair's_order": {"agree": 2, "disagree": 1}}, "PBE0-D3(BJ) against ωB97M-V": {"on_each_member's_sign": {"agree": 3, "disagree": 0}, "on_each_pair's_order": {"agree": 3, "disagree": 0}, "mean_difference": -19.0, "mean_absolute_difference_as_percent_of_the_mean_size": 4.1, "mean_absolute_difference_in_changes_between_members_as_percent_of_their_mean_size": 12.3}, "r²SCAN-D4 against ωB97M-V": {"on_each_member's_sign": {"agree": 3, "disagree": 0}, "on_each_pair's_order": {"agree": 2, "disagree": 1}, "mean_difference": -30.5, "mean_absolute_difference_as_percent_of_the_mean_size": 6.6, "mean_absolute_difference_in_changes_between_members_as_percent_of_their_mean_size": 31.8}, "ωB97M(2) against ωB97M-V": {"on_each_member's_sign": {"agree": 3, "disagree": 0}, "on_each_pair's_order": {"agree": 3, "disagree": 0}, "mean_difference": -4.03, "mean_absolute_difference_as_percent_of_the_mean_size": 0.9, "mean_absolute_difference_in_changes_between_members_as_percent_of_their_mean_size": 4.7}, "CCSD(T) against ωB97M-V": {"on_each_member's_sign": {"agree": 3, "disagree": 0}, "on_each_pair's_order": {"agree": 2, "disagree": 0, "too_close_to_tell": 1}, "mean_difference": -11.8, "mean_absolute_difference_as_percent_of_the_mean_size": 2.5, "mean_absolute_difference_in_changes_between_members_as_percent_of_their_mean_size": 16.3}}}, {"quantity": "the length of the bond that breaks, in Å", "methods_and_checks": ["Relaxed in PBE0-D3(BJ), in the DFT code. On 33 measured gas-phase bond lengths, PBE0-D3(BJ) is off by a mean of 0.009 Å (0.5%), and passes the marks that were set beforehand."], "members": [{"member": "BH2Br (X = H)", "PBE0-D3(BJ)": 1.188}, {"member": "BMe2Br (X = Me)", "PBE0-D3(BJ)": 1.555}, {"member": "BCl2Br (X = Cl)", "PBE0-D3(BJ)": 1.735}]}]}